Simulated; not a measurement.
{"formula": "BaCa2MgSe4", "space_group": "Cmcm", "property": "phonon spectrum", "method": {"name": "harmonic phonons by finite displacements in r²SCAN+rVV10", "program": "Our DFT code for the forces and phonopy 4.13 for the interpolation, with our own scripts for the force constants and sums", "known_error": "In our tests of r²SCAN, 11 of 136 crystals with a measured structure had an imaginary mode, and in 7 crystals whose lowest mode was at 20i to 73i cm⁻¹, VASP's lay within 9 cm⁻¹ of it."}, "notes": ["The force constants are from frozen waves at 6 distinct wavevectors, on a superlattice that is at least 8 Å across.", "The LO–TO splitting is from Born charges and ε∞ found by perturbation theory in our DFT code with r²SCAN.", "The optical frequencies at Γ are without the shift of the longitudinal modes.", "The zone's boundary is listed only where a wave doubles the cell.", "The dispersion's lines are in the reciprocal axes of the conventional cell, and run from Γ up to the wave that doubles the primitive cell. A point with * is interpolated, which is least sure for the lowest branches, and can make a real mode imaginary. At ζ = 0 the longitudinal modes have their shift for that direction. On a superlattice under 10 Å across, a low mode with * can be off by half or more, as one was in our test of HfVGe.", "A negative frequency is an imaginary one.", "Wavevectors q are in the reciprocal axes of the conventional cell. After ≡ comes the shortest equivalent one.", "The remaining notes are on the crystal's structure and ground state.", "The gap in r²SCAN+rVV10 is typically 20 to 30% too narrow, by our tests."], "caution": "Some of these results are doubtful; see the notes after them.", "structure": {"cell": {"a": 4.264, "b": 14.36, "c": 14.544}, "sites": [["Ba", "4c", 0, 0.1194, 0.25], ["Ca", "8f", 0, 0.3714, 0.0494], ["Mg", "4c", 0, 0.8474, 0.25], ["Se", "4a", 0, 0, 0], ["Se", "4c", 0, 0.4451, 0.25], ["Se", "8f", 0, 0.2627, 0.6169]], "relaxed_in": "r²SCAN+rVV10", "starting_structure": "a calculated one from the Alexandria database"}, "values": {"has_imaginary_modes": true, "most_imaginary_frequency_cm-1": -30, "most_imaginary_at": "Γ", "highest_frequency_cm-1": 345, "optical_frequencies_at_gamma_cm-1": [-30, 49, 51, 51, 54, 60, 65, 82, 91, 92, 92, 95, 102, 104, 106, 107, 109, 113, 116, 118, 120, 127, 134, 136, 137, 158, 160, 160, 161, 181, 182, 187, 187, 187, 193, 204, 219, 229, 234, 287, 287, 310, 326, 327, 332], "highest_longitudinal_frequency_at_gamma_cm-1": 345, "frequencies_at_zone_boundary_cm-1": {"q = (1, 0, 0) ≡ (0, 1, 0)": [-22, 25, 41, 56, 60, 60, 61, 66, 71, 72, 74, 80, 82, 83, 92, 97, 97, 104, 105, 105, 109, 113, 115, 121, 123, 135, 136, 145, 154, 158, 159, 160, 169, 189, 189, 198, 200, 208, 215, 218, 230, 230, 287, 287, 312, 320, 338, 341], "q = (1/2, 1/2, 0)": [-12, 39, 45, 61, 73, 76, 87, 87, 91, 93, 97, 101, 102, 103, 104, 111, 112, 112, 112, 114, 119, 120, 127, 131, 136, 140, 142, 146, 155, 156, 165, 171, 178, 178, 191, 192, 195, 198, 199, 212, 213, 224, 306, 308, 310, 310, 312, 317], "q = (0, 0, 1/2)": [8, 8, 29, 29, 42, 42, 46, 46, 74, 74, 87, 87, 93, 93, 96, 96, 107, 107, 109, 109, 111, 111, 117, 117, 131, 131, 141, 141, 160, 160, 163, 163, 180, 180, 187, 187, 191, 191, 223, 223, 237, 237, 287, 287, 326, 326, 329, 329], "q = (1, 0, 1/2) ≡ (0, 1, 1/2)": [13, 13, 52, 52, 61, 61, 67, 67, 69, 69, 75, 75, 82, 82, 93, 93, 104, 104, 105, 105, 113, 113, 115, 115, 121, 121, 143, 143, 156, 156, 158, 158, 188, 188, 189, 189, 203, 203, 217, 217, 231, 231, 287, 287, 317, 317, 338, 338], "q = (1/2, 1/2, 1/2)": [21, 21, 56, 56, 74, 74, 88, 88, 91, 91, 97, 97, 105, 105, 108, 108, 111, 111, 114, 114, 118, 118, 129, 129, 138, 138, 144, 144, 156, 156, 168, 168, 179, 179, 191, 191, 195, 195, 204, 204, 221, 221, 307, 307, 310, 310, 315, 315]}, "dispersion_cm-1": {"(ζ, 0, 0)": {"ζ = 0": [-30, 0, 0, 0, 49, 51, 51, 54, 60, 65, 83, 91, 92, 92, 95, 102, 104, 106, 109, 109, 116, 118, 120, 120, 127, 134, 136, 137, 158, 160, 160, 161, 181, 182, 187, 187, 193, 204, 219, 229, 229, 234, 287, 310, 311, 326, 327, 332], "ζ = 1/2*": [-12, 39, 45, 61, 75, 75, 87, 87, 90, 91, 98, 100, 102, 103, 104, 107, 113, 113, 114, 116, 119, 120, 127, 131, 136, 141, 142, 145, 156, 156, 168, 169, 176, 179, 193, 193, 193, 198, 199, 212, 213, 223, 306, 308, 310, 310, 312, 317], "ζ = 1": [-22, 25, 41, 56, 60, 60, 61, 66, 71, 72, 74, 80, 82, 83, 92, 97, 97, 104, 105, 105, 109, 113, 115, 121, 123, 135, 136, 145, 154, 158, 159, 160, 169, 189, 189, 198, 200, 208, 215, 218, 230, 230, 287, 287, 312, 320, 338, 341]}, "(0, ζ, 0)": {"ζ = 0": [-30, 0, 0, 0, 49, 51, 53, 54, 60, 65, 82, 91, 92, 94, 95, 102, 104, 106, 107, 109, 113, 116, 120, 121, 127, 134, 136, 146, 158, 160, 160, 165, 181, 182, 187, 187, 193, 204, 215, 219, 229, 241, 287, 287, 310, 326, 332, 345], "ζ = 1/2*": [-20, 17, 34, 43, 44, 51, 55, 60, 65, 70, 76, 87, 88, 89, 92, 95, 104, 105, 108, 111, 112, 113, 120, 121, 126, 135, 136, 144, 157, 159, 159, 160, 172, 188, 188, 195, 196, 205, 215, 219, 229, 236, 287, 287, 311, 323, 335, 344], "ζ = 1": [-22, 25, 41, 56, 60, 60, 61, 66, 71, 72, 74, 80, 82, 83, 92, 97, 97, 104, 105, 105, 109, 113, 115, 121, 123, 135, 136, 145, 154, 158, 159, 160, 169, 189, 189, 198, 200, 208, 215, 218, 230, 230, 287, 287, 312, 320, 338, 341]}, "(0, 0, ζ)": {"ζ = 0": [-12, 0, 0, 0, 49, 51, 51, 54, 60, 74, 82, 92, 92, 93, 95, 102, 104, 106, 107, 109, 113, 116, 118, 120, 127, 134, 137, 147, 158, 160, 160, 161, 181, 182, 187, 187, 187, 193, 219, 229, 234, 238, 287, 287, 326, 326, 327, 332], "ζ = 1/4*": [-8, 7, 15, 23, 41, 48, 48, 52, 66, 79, 80, 91, 93, 93, 94, 100, 106, 106, 107, 109, 112, 115, 116, 119, 127, 133, 140, 144, 160, 160, 160, 163, 180, 181, 187, 187, 188, 193, 220, 227, 235, 238, 287, 287, 326, 326, 327, 331], "ζ = 1/2": [8, 8, 29, 29, 42, 42, 46, 46, 74, 74, 87, 87, 93, 93, 96, 96, 107, 107, 109, 109, 111, 111, 117, 117, 131, 131, 141, 141, 160, 160, 163, 163, 180, 180, 187, 187, 191, 191, 223, 223, 237, 237, 287, 287, 326, 326, 329, 329]}}, "density_of_states": {"bin_width_cm-1": 20, "percent_of_modes": [1, 3, 5, 7, 12, 16, 11, 7, 5, 10, 7, 3, 0, 0, 2, 8, 3, 0], "percent_imaginary": 1.2}, "mean_frequency_cm-1": null, "zero_point_energy_meV_per_atom": null, "vibrational_entropy_J_per_K_mol_atoms": null, "isochoric_heat_capacity_J_per_K_mol_atoms": null}, "ground_state": {"method": "r²SCAN+rVV10", "program": "our DFT code", "energy_above_hull_meV_per_atom": 48, "magnetic_order": "none"}, "notes_on_the_results": {"notes": ["There are imaginary modes at 3 of the 6 wavevectors that were calculated. The lowest calculated mode is 30i cm⁻¹ at Γ. It has 64% of its kinetic energy on Se and 30% on Ba. Se moves furthest. So the crystal would distort at 0 K, unless zero-point motion prevents it. Heat can make such a structure stable, which harmonic phonons can't show.", "The sums over the modes don't count as values, since they need every mode to be real. With every imaginary mode, which is 1.2% of all, taken as a real one of the same size, the sums over the zone give a mean frequency of 149 cm⁻¹, a zero-point energy of 27.7 meV per atom, and at 298 K an entropy of 38.1 and a heat capacity of 23.6 J/(K·mol of atoms). The lowest gap in the spectrum runs from 147 to 154 cm⁻¹."]}, "run_times": {"this_property": ["Our DFT code, r²SCAN+rVV10 single point, 71 runs: from 12 s (16 atoms, 64 k-points) to 51 s (32 atoms, 32 k-points) on 16 vCPUs (AMD EPYC), summing to 34 min.", "Our DFT code, r²SCAN DFPT permittivity and Born charges with their ground state (16 atoms, 48 k-points, further k-points of its own for the field's response): 40 s on 16 vCPUs (AMD EPYC).", "phonopy, phonon spectrum and thermal properties from given force constants (16 atoms): 3 s on 4 vCPUs (AMD EPYC).", "phonopy, phonon density of states from given force constants (16 atoms): 2 s on 4 vCPUs (AMD EPYC).", "phonopy, phonon dispersion from given force constants (16 atoms): 1 s on 4 vCPUs (AMD EPYC).", "Together these used 9.3 vCPU-hours."]}}